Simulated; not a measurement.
{"formula": "Li2ThSnSe4", "space_group": "P2/m", "property": "relaxed structure and formation energy", "method": {"name": "r²SCAN+rVV10", "program": "our DFT code"}, "notes": ["A learned potential took the relaxation's first steps, and DFT finished it. No distortion of lower symmetry was looked for, except any that an order of spins or orbitals brings, so the crystal may be unstable against one.", "The values with spin–orbit coupling rest on a further run, with no atom moved. All the others leave it out. In our tests on ThN and ThTe, the coupling raised the formation energy by 0.01 eV per atom in our DFT code, but by 0.06 and 0.03 in VASP.", "The hull is built from a list of measured and predicted phases of these elements, in the same method. Most of those were relaxed by a learned potential and then loosely by DFT, which in a few left the potential's cell as it was.", "In our tests the cohesive energies of Th to Cm missed by up to 1 eV per atom.", "A label such as Li1 counts that element's sites, in the structure's order.", "The formation energy is relative to bcc Li, fcc Th, grey Sn and trigonal Se.", "Our list of phases has no other structure of this formula, so none was compared.", "Thorium has no stable isotope, so this crystal is radioactive."], "caution": "Some of these results are doubtful; see the notes after them.", "structure": {"cell": {"a": 6.805, "b": 4.201, "c": 7.332, "beta": 110.22}, "sites": [["Li", "1a", 0, 0, 0], ["Li", "1f", 0, 0.5, 0.5], ["Th", "1e", 0.5, 0.5, 0], ["Sn", "1g", 0.5, 0, 0.5], ["Se", "2m", 0.2409, 0, 0.7528], ["Se", "2n", 0.2413, 0.5, 0.2373]], "relaxed_in": "r²SCAN+rVV10", "before_relaxation": {"source": "a calculated one from the Alexandria database", "space_group": "P2/m", "cell": {"a": 6.862, "b": 4.231, "c": 7.385, "beta": 110.11}, "sites": [["Li", "1a", 0, 0, 0], ["Li", "1f", 0, 0.5, 0.5], ["Th", "1e", 0.5, 0.5, 0], ["Sn", "1g", 0.5, 0, 0.5], ["Se", "2m", 0.2424, 0, 0.755], ["Se", "2n", 0.2415, 0.5, 0.2361]]}}, "values": {"formation_energy_eV_per_atom": -1.365, "energy_above_hull_meV_per_atom": 51, "cohesive_energy_eV_per_atom": 4.35, "band_gap_eV": 0.98, "gap_is_direct": false, "least_direct_gap_eV": 1.16, "density_g_per_cm3": 5.75, "volume_Å3_per_atom": 24.58, "magnetic_order": "none", "formation_energy_with_spin_orbit_eV_per_atom": -1.361, "band_gap_with_spin_orbit_eV": 0.97, "least_direct_gap_with_spin_orbit_eV": 1.16, "dimensions_of_bonding": 3, "is_polar": false, "nearest_neighbours_Å": {"Li–Se": 2.83, "Th–Se": 2.87, "Sn–Se": 2.97}, "neighbours": {"Li1": "6 Se (2 at 2.83 and 4 at 2.86 Å) [LiSe₆ octahedron, angles 85 to 95°]", "Li2": "6 Se (4 at 2.90 and 2 at 2.93 Å) [LiSe₆ octahedron, angles 84 to 96°]", "Th": "6 Se (2 at 2.87 and 4 at 2.93 Å) [ThSe₆ octahedron]", "Sn": "6 Se (2 at 2.97 and 4 at 2.98 Å) [SnSe₆ octahedron, angles 87 to 93°]", "Se1": "3 Li (1 at 2.83 and 2 at 2.90 Å), 2 Th at 2.93 Å and 1 Sn at 2.97 Å", "Se2": "3 Li (2 at 2.86 and 1 at 2.93 Å), 1 Th at 2.87 Å and 2 Sn at 2.98 Å"}, "shortest_distances_of_other_pairs_Å": {"Li–Th": 4.0, "Li–Sn": 4.0}, "lowest_mixture_of_other_formulas": [{"formula": "Li2Se", "space_group": "Fm-3m", "share_of_atoms": 0.375, "formation_energy_eV_per_atom": -1.42, "structure_is_from": "the Materials Project"}, {"formula": "ThSe2", "space_group": "Pnma", "share_of_atoms": 0.375, "formation_energy_eV_per_atom": -2.036, "structure_is_from": "the Materials Project"}, {"formula": "SnSe", "space_group": "Pnma", "share_of_atoms": 0.25, "formation_energy_eV_per_atom": -0.478, "structure_is_from": "the Materials Project"}], "energy_above_that_mixture_meV_per_atom": 51}, "notes_on_the_results": {"notes": ["Through its 6 Se, Li1 shares edges with 6 Li, 4 Th and 2 Sn, and corners with 6 Sn. Through its 6 Se, Li2 shares edges with 6 Li, 2 Th and 4 Sn, and corners with 6 Th. Through its 6 Se, Th shares edges with 6 Li, 2 Th and 4 Sn, and corners with 6 Li. Through its 6 Se, Sn shares edges with 6 Li, 4 Th and 2 Sn, and corners with 6 Li.", "No moments survive from a start with parallel spins.", "The band gap is indirect, from the zone-boundary point k = (0, 0.5, 0) to Γ. The least direct gap lies at the zone-boundary point k = (0.5, 0, −0.5). Here k is in the reciprocal axes of the conventional cell.", "At its size, the gap in r²SCAN+rVV10 is typically 20 to 40% too narrow, by our tests, and can be under half the real one."], "on_the_method": {"known_error": "On compounds with a large volume per atom in our tests, it missed measured formation enthalpies by 0.06 eV per atom and volumes by 1.7% on average. Its competing phases and elements may have used any of our builds. Put on one zero, their energies agreed within 0.13 meV per atom in nine of ten, but about one magnetic run in fifty ended in another state."}}, "run_times": {"relaxation_and_ground_state": ["The learned potential PET-MAD, first guess at the structure, which DFT may not use (8 atoms): 11 s on 4 vCPUs (AMD EPYC).", "Our DFT code, r²SCAN+rVV10 single point, 3 runs (8 atoms): from 11 s (32 k-points) to 21 s (200 k-points) on 4 vCPUs (Intel Xeon), summing to 48 s.", "Our DFT code, r²SCAN+rVV10 single point (8 atoms, 256 k-points): 6 s on 16 vCPUs (Intel Xeon).", "Our DFT code, r²SCAN+rVV10 relaxation (8 atoms, 96 k-points, 6 steps): 13 s on 16 vCPUs (Intel Xeon).", "Our DFT code, r²SCAN+rVV10 single point with band energies (8 atoms, 48 k-points, bands at 121 k-points): 5 s on 16 vCPUs (Intel Xeon).", "Our DFT code, r²SCAN+rVV10 single point with band energies, 2 runs (8 atoms, 48 k-points): 12 s (bands at 43 k-points) and 17 s (bands at 26 k-points) on 4 vCPUs (Intel Xeon).", "Our DFT code, r²SCAN+rVV10+SOC single point with band energies (8 atoms, 32 k-points, bands at 13 k-points): 10 s on 16 vCPUs (Intel Xeon).", "Together these used 15 vCPU-minutes."]}}